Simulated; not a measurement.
{"title": "Dissociative adsorption, on bare MgO(100): NH₃ dissociates at a bond to H", "sort": "dissociative adsorption", "process": "Steps of this sort occur in chemical vapour and atomic layer deposition. These molecules and this surface are one of many combinations that were calculated for comparison, and need not be a working process.", "equation": "NH₃ → NH₂* + H*", "notation": "A star marks what is bound to the surface.", "surface": "bare MgO(100)", "molecules": ["NH₃, ammonia"], "series": [{"series": "on several surfaces: NH₃ dissociates at a bond to H", "what_changes": "the surface", "here": "bare MgO(100)"}, {"series": "on bare MgO(100): HY dissociates at a bond to H", "what_changes": "the molecule HY", "here": "NH₃"}], "method": {"slab": "The slab was cut from the bulk crystal, with 3 planes, of which the lowest is held. Its back is bare and relaxed. The cell has r²SCAN+rVV10's own lattice constants. For this record DFT relaxed all but the 32 held atoms of the slab's 96 (Mg₄₈O₄₈), in a periodic cell of 11.87 by 11.87 Å at 90° (1.41 nm²) that is 20 Å high.", "dft": "Plane-wave PAW DFT in our DFT code, with a cutoff of 540 eV (around which the plane waves fade out), the Γ point alone, Gaussian smearing of 0.01 eV and a dipole correction. Each gas is one molecule in a box, at the same cutoff. Structures were converged on r²SCAN+rVV10's own forces, to 0.03 eV/Å unless a doubt says otherwise, by our optimiser, in which a learned potential only chooses the next point. Each energy is then a single point with a search for lower electronic states, magnetic ones included. The values in HSE06-D3(BJ), rev-vdW-DF2, RPBE and ωB97M-V are such single points on r²SCAN+rVV10's structures, and not those methods' own minima or saddles. RPBE has no dispersion term, so can put a state that dispersion binds, as it does a large adsorbed molecule, far too high.", "search": "Paths were searched with the potential PET-MAD (PET-MAD-S 1.6, learned from r²SCAN without spin), with D3(BJ) added. From 1 choice of reacting atoms it relaxed 190 poses with the bonds half made, tried to climb from 5 of them to saddles, and drove the bonds from 52 other starts, and found 54 paths, repeats included. A second learned potential made 66 further searches for saddles and relaxed 200 poses of the adsorbed gas. 6 of the lowest paths were then tried in DFT. The record gives one that runs downhill from the gas if there is one, and otherwise the lowest, preferring those without side reactions. Each saddle has a negative curvature in DFT, and was followed down on both sides. A lower path, or another reaction altogether, may exist. Any barrier between the gas and the path's start wasn't searched for in DFT.", "zero_point_terms": "They are harmonic, from the vibrations of 14 atoms at and around the reacting bonds, with all the others held. Each is for r²SCAN+rVV10's own states, and needn't suit a method whose value is between others.", "warnings": "The optimiser's points go through the program's interface for dynamics, which can warn of a trajectory's energy whenever the search jumps to an unrelated structure. A real change of electronic state at a given structure shows against its single point, and is then listed as a doubt."}, "known_errors": ["This sort of step missed our check against measurements. Against 2 measured activation energies of water's and methanol's sticking on Si(001), with zero-point terms added, r²SCAN+rVV10 was off by 0.45 eV on average (123% of their mean size), and too low in each. On the same structures the error was 0.27 eV (74%) in HSE06-D3(BJ), 0.33 eV (92%) in rev-vdW-DF2, 0.15 eV (40%) in RPBE. An apparent activation energy of sticking is only a rough measure of the saddle's energy from the gas. No precursor was checked.", "In 97 random steps of this kind, searched with one potential, a second search with twice the tries found a path more than 0.1 eV lower, or one with no barrier, in 16, where barriers averaged 0.9 eV. Three slower ones hadn't ended, and neither search can find a mechanism that wasn't among its routes.", "On our structures, mostly of non-metals, VASP's single points repeated 133 of r²SCAN+rVV10's barriers to 0.008 eV on average (1% of their mean size), and 159 reaction energies to 0.012 eV (1%). A finer k-mesh moved such values by under 0.01 eV on average (under 1%), and by 0.17 eV at most.", "Energies are electronic ones, extrapolated to no smearing, with no zero-point, thermal or entropy terms and no spin–orbit coupling. They hold for this slab and coverage, and the slab's size wasn't varied for this case."], "doubts": ["Some of these results are doubtful; see the notes after them."], "reacting_bonds": {"site_and_mechanism": "with the molecule's H brought to an O atom bonded to five Mg, and its N to a Mg atom bonded to five O, across the bond between those", "bonds_to_form": ["H98–O90", "N97–Mg74"], "bonds_to_break": ["H98–N97"], "bonds_free_to_break_or_stay": ["O90–Mg74"]}, "outcome": "One saddle was found on the path. After that the atoms had to be dragged into the product's bonding, and fell out of it when they were let go, so the path's end is no minimum. The path's end lies 0.38 eV above the saddle, so the whole step needs more than its barrier.", "values": [{"quantity": "barrier, for a part of the step", "definition": "The energy of the saddle less that of the path's start.", "eV": {"r²SCAN+rVV10": 0.02, "HSE06-D3(BJ)": 0.03, "rev-vdW-DF2": 0.0, "RPBE": -0.01, "ωB97M-V": 0.03}, "agreement": "The slab's 4 methods with dispersion span 0.03 eV.", "zero_point_term_to_add_eV": {"r²SCAN+rVV10": 0.0}}, {"quantity": "saddle's energy from the gas, for a part of the step", "definition": "The energy of the saddle less that of the reactants apart. It's negative where the saddle lies below the gas's level.", "eV": {"r²SCAN+rVV10": -0.3, "HSE06-D3(BJ)": -0.33, "rev-vdW-DF2": -0.22, "RPBE": 0.05, "ωB97M-V": -0.27}, "agreement": "The slab's 4 methods with dispersion agree on the sign, and span 0.11 eV, or 37% of r²SCAN+rVV10's value. RPBE, without dispersion, has the opposite sign to r²SCAN+rVV10.", "zero_point_term_to_add_eV": {"r²SCAN+rVV10": 0.06}}, {"quantity": "adsorption energy", "definition": "The energy of intermediate 1 less that of the reactants apart. It's negative where the gas binds, before it reacts. Only places near the reacting sites were searched.", "eV": {"r²SCAN+rVV10": -0.66, "HSE06-D3(BJ)": -0.67, "rev-vdW-DF2": -0.57, "RPBE": -0.24, "ωB97M-V": -0.64}, "agreement": "The slab's 4 methods with dispersion agree on the sign, and span 0.10 eV, or 15% of r²SCAN+rVV10's value. RPBE, without dispersion, has the same sign as r²SCAN+rVV10.", "zero_point_term_to_add_eV": {"r²SCAN+rVV10": 0.08}}], "notes": ["Where two minima follow each other on the path, the saddle between them wasn't located. They can differ in conformation or in bonding.", "No rate is given, since the barrier or the vibrations that were calculated don't support one."], "states": {"about": "All of these are r²SCAN+rVV10's, unless a key names another method. An atom's number is its place in the cell, and a bonded neighbour is any atom within about 1.3 times the sum of the covalent radii, which at a saddle can be a mere contact. Energies count from the surface before the step, with any arriving gas far away. An imaginary wavenumber is from DFT's curvature along a direction that the optimiser's model gave, so its size is a lower limit. Stiff vibrations are the harmonic ones above 1300 cm⁻¹, of the atoms around the reacting bonds alone. A slab's gap and edges are those of the whole thin slab at its k-points, surface states and underside included, so they aren't the material's own. Where a molecule has no bound empty level, its LUMO is a state of its box. The dipole is the whole cell's, and is positive where its positive end is on top.", "in_order": [{"state": "the surface before the step", "is": "a minimum", "lengths_Å": {"O90–Mg74": 2.1}, "bonded_neighbours_Å": {"Mg74": "O58 2.08, O90 2.10, O89 2.10, O85 2.10, O86 2.10", "O90": "Mg74 2.10, Mg79 2.10, Mg78 2.10, Mg75 2.10, Mg42 2.12"}, "bader_charges_e": {"Mg74": 1.74, "O90": -1.74}, "gap_eV": {"r²SCAN+rVV10": 4.09, "HSE06-D3(BJ)": 4.89}, "band_edges_from_the_vacuum_eV": {"r²SCAN+rVV10": {"highest_filled": -5.45, "lowest_empty": -1.36}, "HSE06-D3(BJ)": {"highest_filled": -6.1, "lowest_empty": -1.22}}, "dipole_e_Å": 0.0}, {"state": "the arriving gas", "is": "a molecule of NH₃", "lengths_Å": {"H98–N97": 1.01}, "stiff_vibrations_per_cm": [1670, 1671, 3475, 3592, 3594], "bonded_neighbours_Å": {"N97": "H100 1.01, H98 1.01, H99 1.01", "H98": "N97 1.01"}, "bader_charges_e": {"N97": -1.05, "H98": 0.35}, "homo_lumo_gap_eV": {"r²SCAN+rVV10": 6.23, "HSE06-D3(BJ)": 6.76}}, {"state": "the path's start", "is": "a minimum", "energy_eV": -0.32, "lengths_Å": {"H98–O90": 2.38, "N97–Mg74": 3.72, "H98–N97": 1.01, "O90–Mg74": 2.11}, "stiff_vibrations_per_cm": [1637, 1660, 3441, 3565, 3623], "bonded_neighbours_Å": {"Mg74": "O58 2.07, O89 2.09, O85 2.09, O86 2.11, O90 2.11", "O90": "Mg78 2.09, Mg79 2.10, Mg74 2.11, Mg75 2.12, Mg42 2.13", "N97": "H99 1.01, H98 1.01, H100 1.01, Mg75 2.64", "H98": "N97 1.01"}, "bader_charges_e": {"Mg74": 1.74, "O90": -1.73, "N97": -1.17, "H98": 0.38, "sum over the atoms from the gas": -0.03}, "gap_eV": {"r²SCAN+rVV10": 4.1, "HSE06-D3(BJ)": 4.9}, "dipole_e_Å": -0.21, "other_bonds_since_the_reactants": "Mg75–N97 formed"}, {"state": "the saddle", "is": "a saddle", "energy_eV": -0.3, "lengths_Å": {"H98–O90": 2.19, "N97–Mg74": 3.25, "H98–N97": 1.02, "O90–Mg74": 2.11}, "angles_deg": {"N97–H98–O90": 144, "Mg74–O90–H98": 84, "H98–N97–Mg74": 60, "O90–Mg74–N97": 66}, "imaginary_wavenumber_per_cm": 57, "stiff_vibrations_per_cm": [1640, 1676, 3397, 3512, 3598], "bonded_neighbours_Å": {"Mg74": "O58 2.09, O85 2.09, O89 2.09, O86 2.11, O90 2.11", "O90": "Mg78 2.10, Mg79 2.10, Mg74 2.11, Mg75 2.11, Mg42 2.12", "N97": "H99 1.01, H100 1.02, H98 1.02", "H98": "N97 1.02"}, "bader_charges_e": {"Mg74": 1.75, "O90": -1.72, "N97": -1.16, "H98": 0.38, "sum over the atoms from the gas": -0.04}, "gap_eV": {"r²SCAN+rVV10": 4.1, "HSE06-D3(BJ)": 4.91}, "dipole_e_Å": -0.13}, {"state": "intermediate 1", "is": "a minimum", "energy_eV": -0.66, "lengths_Å": {"H98–O90": 3.03, "N97–Mg74": 2.23, "H98–N97": 1.01, "O90–Mg74": 2.12}, "stiff_vibrations_per_cm": [1645, 1668, 3455, 3577, 3593], "bonded_neighbours_Å": {"Mg74": "O89 2.11, O85 2.12, O90 2.12, O86 2.14, O58 2.20, N97 2.23", "O90": "Mg79 2.08, Mg75 2.10, Mg78 2.10, Mg42 2.11, Mg74 2.12", "N97": "H99 1.01, H98 1.01, H100 1.01, Mg74 2.23", "H98": "N97 1.01"}, "bader_charges_e": {"Mg74": 1.75, "O90": -1.73, "N97": -1.14, "H98": 0.38, "sum over the atoms from the gas": 0.0}, "gap_eV": {"r²SCAN+rVV10": 3.91, "HSE06-D3(BJ)": 4.64}, "dipole_e_Å": 0.38}, {"state": "the path's end", "is": "no minimum, but the point to which the atoms were dragged", "energy_eV": 0.08, "lengths_Å": {"H98–O90": 1.19, "N97–Mg74": 2.11, "H98–N97": 1.37, "O90–Mg74": 2.33}}]}, "structures": {"about": "Positions in Å of the reacting groups and the atoms that hold them, with the vacuum along +z. The slab is periodic in its plane, so two bonded atoms may be printed a cell apart. The minima and saddles are r²SCAN+rVV10's.", "the path's start": "Mg42 7.40 4.44 8.12; O58 5.91 2.96 8.12; Mg74 5.91 2.95 10.20; Mg75 5.91 5.93 10.24; Mg78 8.88 2.96 10.20; Mg79 8.89 5.93 10.19; O85 4.43 1.47 10.24; O86 4.42 4.44 10.25; O89 7.40 1.47 10.24; O90 7.41 4.44 10.25; N97 5.91 5.55 12.85; H98 6.74 5.17 12.41; H99 5.90 6.56 12.82; H100 5.09 5.16 12.41", "the saddle": "Mg42 7.40 4.44 8.12; O58 5.91 2.96 8.13; Mg74 5.91 2.95 10.21; Mg75 5.91 5.94 10.21; Mg78 8.88 2.95 10.20; Mg79 8.89 5.93 10.19; O85 4.43 1.47 10.24; O86 4.42 4.44 10.25; O89 7.40 1.47 10.24; O90 7.41 4.44 10.25; N97 5.94 4.71 12.94; H98 6.74 4.73 12.32; H99 5.97 5.49 13.57; H100 5.10 4.76 12.37"}, "notes_on_the_results": {"doubts": ["At the saddle none of the step's own bonds is clearly forming or breaking: each is either well beyond a bond's length or little changed by the unstable mode, in which H99 moves most. So it's either a very loose saddle or that of another motion on the way, such as a group's turning. Values that rest on it are this path's, and a better path may lie lower."]}, "run_times": ["search for the step's paths with the learned potential PET-MAD and D3(BJ) (100 atoms): 3,490 s on 16 vCPUs (AMD EPYC).", "first guesses at the step's saddles with the learned potential PET-MAD and D3(BJ) (100 atoms): 148 s on 16 vCPUs (AMD EPYC).", "searches for saddles and their ends with a learned potential, and not DFT, 2 runs (100 atoms): 4 to 54 s each on one shared H100.", "relaxations with a learned potential, and not DFT, 2 runs (100 atoms): 18 to 66 s each on one shared H100.", "checks of the proposed structures with the learned potential PET-MAD and D3(BJ) (100 atoms): 24 s on 8 vCPUs (Intel Xeon).", "r²SCAN+rVV10 relaxation in our DFT code, with the learned potential PET-MAD choosing the steps, 3 runs (96 to 100 atoms): 37 to 93 s each on 16 vCPUs (AMD EPYC, Intel Xeon).", "r²SCAN+rVV10 single point in our DFT code, with a search for lower electronic states, 7 runs (96 to 100 atoms): 40 to 95 s each on 16 vCPUs (AMD EPYC, AMD EPYC 9755, Intel Xeon).", "r²SCAN+rVV10 relaxation of a molecule in our DFT code, with the learned potential PET-MAD choosing the steps (4 atoms): 14 s on 8 vCPUs (AMD EPYC).", "r²SCAN+rVV10 single point of a molecule in our DFT code, with a search for lower electronic states (4 atoms): 18 s on 8 vCPUs (AMD EPYC).", "r²SCAN+rVV10 search for saddles and their ends in our DFT code, with the learned potential PET-MAD choosing the steps (100 atoms): 3,838 s on 16 vCPUs (Intel Xeon).", "search for the lowest product with the learned potential PET-MAD and D3(BJ) (100 atoms): 228 s on 16 vCPUs (AMD EPYC).", "rev-vdW-DF2 single point of a molecule in our DFT code, with a search for lower electronic states (4 atoms): 10 s on 8 vCPUs (AMD EPYC).", "RPBE single point of a molecule in our DFT code, with a search for lower electronic states (4 atoms): 6 s on 8 vCPUs (AMD EPYC).", "HSE06-D3(BJ) single point of a molecule in our DFT code, with a search for lower electronic states (4 atoms): 11 s on 8 vCPUs (AMD EPYC).", "ωB97M-V single point of a molecule in our DFT code, with a search for lower electronic states (4 atoms): 31 s on 8 vCPUs (AMD EPYC).", "rev-vdW-DF2 single point in our DFT code, with a search for lower electronic states (96 atoms): 48 s on 16 vCPUs (Intel Xeon 6975P-C).", "RPBE single point in our DFT code, with a search for lower electronic states (96 atoms): 25 s on 16 vCPUs (AMD EPYC).", "HSE06-D3(BJ) single point in our DFT code, with a search for lower electronic states (96 atoms): 15 s on one H100.", "ωB97M-V single point in our DFT code, with a search for lower electronic states (96 atoms): 27 s on one H100.", "rev-vdW-DF2 single points on 3 structures in our DFT code, with a search for lower electronic states (100 atoms): 214 s on 16 vCPUs (Intel Xeon).", "RPBE single points on 3 structures in our DFT code, with a search for lower electronic states (100 atoms): 99 s on 16 vCPUs (AMD EPYC 9755).", "HSE06-D3(BJ) single points on 3 structures in our DFT code, with a search for lower electronic states (100 atoms): 39 s on one H100.", "ωB97M-V single points on 3 structures in our DFT code, with a search for lower electronic states (100 atoms): 68 s on one H100.", "r²SCAN+rVV10 force constants by finite differences in our DFT code (4 atoms): 44 s on 8 vCPUs (AMD EPYC).", "r²SCAN+rVV10 force constants by finite differences in our DFT code, 4 runs (96 to 100 atoms): 399 to 905 s each on 16 vCPUs (AMD EPYC, AMD EPYC 9755, Intel Xeon 6975P-C)."]}